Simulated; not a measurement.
{"molecule": "PtO3", "what": "How platinum trioxide ionises, takes up an electron and breaks into ions, in the gas", "formula": "O3Pt", "about": "Each species is calculated as one molecule in vacuum, in its lowest form found. Molecules are chosen to fill series, and some have never been made.", "series": ["The ions of MO3, in the gas", "The ions of PtOₙ, in the gas", "Ions by the loss of O from MO3, in the gas", "Ions by the loss of O from PtOₙ, in the gas"], "method": {"program": "PySCF 2.15.1, with density fitting. Our own code converges most of its orbitals, by direct minimisation, moves the atoms, and does some of its sums in a faster order.", "structures": "Relaxed in ωB97X-D3(BJ) and def2-TZVP (def2-SVP on C and H past 12 atoms), with core potentials beyond Kr, and with diffuse s and p functions for an anion. Differences of its forces gave the harmonic vibrations. Hirshfeld's charges and spins rest on spherical, spin-restricted Hartree–Fock atoms in their ground configurations, with fractional fillings.", "search": "A neutral's shapes, conformers and spins were searched with the learned potential OrbMol-v2, and then with DFT. Each ion was relaxed in its likely spins, first in def2-SVP, from the neutral's structure, from forms that the potential proposed and, with up to 8 atoms, from stretched and bent ones. It's the lowest form that any start reached, even if its bonds changed. Other isomers weren't searched for, and may lie lower.", "energies": "Differences of single points on those structures, with all electrons and scalar relativity (X2C), in x2c-TZVPPall with diffuse s, p and d functions (on H, x2c-TZVPall with a diffuse s). Each electronic state is the lowest found in ωB97X-D3(BJ), and the other methods start from it. Open shells are unrestricted, and so is a singlet where that was found to lower it. The main method is ωB97M-V, whose VV10 term is added after convergence, and B2GP-PLYP is a double hybrid. Each species has the spin that is lowest in ωB97M-V, unless all three other functionals put another lower. PBE0, and r²SCAN more so, tend to spread a hole or an extra electron too widely, which makes such ions too stable. An anion counts only if it holds its electron, in ωB97M-V and at its own structure, since the energy of one that doesn't depends on the basis.", "CCSD(T)": "On BHandHLYP's determinant of the same state, in x2c-QZVPPall with diffuse s to f functions (on H, x2c-TZVPPall with diffuse s and p). The empty orbitals are cut to the natural ones with fillings over about 10⁻⁴, and MP2 adds the rest. The valence is correlated, with the outer core of groups 1 to 12 and the filled d shell of groups 13 and 14. It isn't extrapolated to a complete basis.", "shared_terms": "Every method's value includes the same spin–orbit shift, from two-component X2C with Boettger's screening, in a split-valence basis, with 30% exact and 70% non-collinear Slater exchange, whose spin part is scaled where a transition metal's spin would otherwise change. In tests that scaling itself lowered a state by up to 0.14 eV (2% of an ionisation energy), and which states had it isn't recorded. The shift can also miss much of a degenerate level's lowering, which matters most in small radicals of heavy metals. Adiabatic values and thresholds are for 0 K, with the same unscaled zero-point energies. Vertical ones have none. An affinity is positive where the anion lies below the neutral."}, "checks_against_measurements": ["On 24 measured vertical ionisation energies of transition metals' compounds (d⁰ and d¹⁰ halides and oxides, metallocenes and two carbonyls), ωB97M-V is off by a mean of 0.22 eV (2.3%), which passes the limit of 5% that was set beforehand, as do its trends. It had no case like this one, so this counts as unchecked.", "On 23 measured adiabatic ionisation energies of transition metals' compounds (small oxides, carbonyls, Cp compounds and three monofluorides), ωB97M-V is off by a mean of 0.22 eV (2.9%), which passes the limit of 5% that was set beforehand, as do its trends. Its mean signed error is -1.8%, and its largest is 0.68 eV. Its differences between related molecules are 16% off, and 37 of the 38 that are clearly not zero have the right sign. The other methods' mean errors are PBE0-D3(BJ) 2.4% on 23, r²SCAN-D4 2.7% on 23, B2GP-PLYP-D3(BJ) 7.1% on 23, CCSD(T) 1.7% on 14.", "On 36 measured adiabatic electron affinities of transition metals' compounds (mostly oxides and carbonyls, with only two halides), ωB97M-V is off by a mean of 0.20 eV (9.8%), which passes the limit of 12% that was set beforehand, as do its trends. It had no case like this one, so this counts as unchecked.", "On 14 measured vertical detachment energies (two thirds of them of metal halides' closed-shell anions), ωB97M-V is off by a mean of 0.13 eV (2.7%), but that is too few to judge. It gave no value for 1 more. Its mean signed error is -2.0%, and its largest is 0.22 eV. Its differences between related molecules are 17% off, and 5 of the 5 that are clearly not zero have the right sign. The other methods' mean errors are PBE0-D3(BJ) 11.1% on 14, r²SCAN-D4 15.0% on 14, B2GP-PLYP-D3(BJ) 5.4% on 14, CCSD(T) 1.2% on 14.", "On 16 measured thresholds of dissociative ionisation (of halomethanes, three hydrides and three carbonyls), ωB97M-V is off by a mean of 0.25 eV (2.1%), which passes the limit of 3% that was set beforehand, as do its trends. It had no case like this one, so this counts as unchecked.", "Vertical affinities and the other thresholds have no check of their own."], "check_of_the_search": "120 of these molecules, of up to 25 atoms, were drawn at random and calculated again from other starts, with twice the search. Of 63 main-group ones, 59 kept their ionisation energies and adiabatic affinity within 0.05 eV (about 0.5% of an ionisation energy), and in 1 a value changed by over 0.2 eV or only one search found the ion. Of 57 with a transition metal, 54 kept their ionisation energies and adiabatic affinity within 0.05 eV (about 0.5% of an ionisation energy), and in none a value changed by over 0.2 eV or only one search found the ion.", "check_in_a_second_code": "Psi4 1.11 repeated ωB97M-V's single points for 56 small molecules drawn at random, from its own first guess and with no search for the electronic state. Of 99 adiabatic ionisation energies and affinities, 88 agree within 0.02 eV (about 0.2% of an ionisation energy, or 1% of an affinity), and 9 differ by over 0.1 eV. In 8 of those Psi4's total energies are the higher, as they would be if it stopped in a higher state. The median difference is 0.3 meV. ", "doubts": ["Some of these results are doubtful; see the notes after them."], "ionisation": {"vertical_ionisation_energy": {"eV": {"ωB97M-V": 11.01, "PBE0-D3(BJ)": 11.01, "r²SCAN-D4": 10.98, "B2GP-PLYP-D3(BJ)": 11.94, "CCSD(T)": 11.23}, "agreement": "They agree on its sign, and span 0.96 eV (9% of ωB97M-V's).", "of_which_eV": {"spin–orbit": -0.02}}, "adiabatic_ionisation_energy": {"eV": {"ωB97M-V": 10.95, "PBE0-D3(BJ)": 10.93, "r²SCAN-D4": 10.89, "B2GP-PLYP-D3(BJ)": 11.86, "CCSD(T)": 11.12}, "agreement": "They agree on its sign, and span 0.97 eV (9% of ωB97M-V's).", "of_which_eV": {"zero-point": -0.03, "spin–orbit": -0.01}}, "the_ion's_relaxation_from_the_neutral's_structure_in_ωB97M-V_eV": -0.05, "the_orbital_that_is_emptied_in_ωB97M-V": {"percent_on": {"O 2p": 80, "Pt 5d": 19}, "rms_radius_Å": 1.2, "without_that_electron_it_is_a": "doublet"}}, "attachment": {"vertical_electron_affinity": {"eV": {"ωB97M-V": 3.1, "PBE0-D3(BJ)": 2.84, "r²SCAN-D4": 2.62, "B2GP-PLYP-D3(BJ)": 2.66, "CCSD(T)": 2.86}, "agreement": "They agree on its sign, and span 0.48 eV (15% of ωB97M-V's).", "of_which_eV": {"spin–orbit": 0.07}}, "adiabatic_electron_affinity": {"eV": {"ωB97M-V": 3.26, "PBE0-D3(BJ)": 3.03, "r²SCAN-D4": 2.9, "B2GP-PLYP-D3(BJ)": 2.95, "CCSD(T)": 3.18}, "agreement": "They agree on its sign, and span 0.36 eV (11% of ωB97M-V's).", "of_which_eV": {"zero-point": 0.03, "spin–orbit": 0.04}}, "anion's_vertical_detachment_energy": {"eV": {"ωB97M-V": 3.46, "PBE0-D3(BJ)": 3.19, "r²SCAN-D4": 2.98, "B2GP-PLYP-D3(BJ)": 3.93, "CCSD(T)": 3.21}, "agreement": "They agree on its sign, and span 0.95 eV (27% of ωB97M-V's).", "of_which_eV": {"spin–orbit": 0.05}}, "the_ion's_relaxation_from_the_neutral's_structure_in_ωB97M-V_eV": -0.17, "the_extra_electron's_orbital_in_the_relaxed_anion_in_ωB97M-V": {"percent_on": {"O 2p": 74, "Pt 5d": 24}, "rms_radius_Å": 1.6, "without_that_electron_it_is_a": "triplet"}}, "breaking": {"a_threshold_is": "The least energy that an electron has to bring, for two parts at rest in their lowest forms. An ion can appear later than that, since no barrier or rate of breaking is calculated, and attachment happens only at the molecule's resonances, which aren't calculated either. A negative threshold means that the step gives out energy. To break a bond into neutrals or an ion pair, an electron usually has to excite the molecule first, which can take several eV more than the energy given. Only the breaks that are listed were calculated, and another, such as one within a ligand or the loss of H2 or HX, may need less.", "breaks": [{"parts": [{"species": "PtO2", "name": "platinum dioxide", "spins": {"PtO2": "singlet", "PtO2⁺": "doublet", "PtO2⁻": "doublet"}, "in_ωB97M-V_eV": {"adiabatic ionisation energy": 11.31, "adiabatic electron affinity": 2.98}}, {"species": "O", "name": "oxygen atom", "spins": {"O": "triplet", "O⁺": "quartet", "O⁻": "doublet"}, "in_ωB97M-V_eV": {"adiabatic ionisation energy": 13.79, "adiabatic electron affinity": 1.47}}], "thresholds": [{"bond dissociation energy at 0 K": "PtO3 → PtO2 + O", "eV": {"ωB97M-V": 2.34, "PBE0-D3(BJ)": 2.66, "r²SCAN-D4": 3.11, "B2GP-PLYP-D3(BJ)": 2.06, "CCSD(T)": 2.03}, "agreement": "They agree on its sign, and span 1.08 eV (46% of ωB97M-V's).", "of_which_eV": {"zero-point": -0.09, "spin–orbit": 0.0}}, {"dissociative ionisation": "e⁻ + PtO3 → PtO2⁺ + O + 2 e⁻", "eV": {"ωB97M-V": 13.65, "PBE0-D3(BJ)": 13.98, "r²SCAN-D4": 14.6, "B2GP-PLYP-D3(BJ)": 15.1, "CCSD(T)": 14.1}, "agreement": "They agree on its sign, and span 1.45 eV (11% of ωB97M-V's).", "of_which_eV": {"zero-point": -0.11, "spin–orbit": 0.11}, "dissociation_energy_of_PtO3⁺_into_these_in_ωB97M-V_eV": 2.71}, {"dissociative ionisation": "e⁻ + PtO3 → PtO2 + O⁺ + 2 e⁻", "eV": {"ωB97M-V": 16.13, "PBE0-D3(BJ)": 16.49, "r²SCAN-D4": 16.8, "B2GP-PLYP-D3(BJ)": 15.71, "CCSD(T)": 15.53}, "agreement": "They agree on its sign, and span 1.27 eV (8% of ωB97M-V's).", "of_which_eV": {"zero-point": -0.09, "spin–orbit": 0.0}, "dissociation_energy_of_PtO3⁺_into_these_in_ωB97M-V_eV": 5.18}, {"dissociative attachment": "e⁻ + PtO3 → PtO2⁻ + O", "eV": {"ωB97M-V": -0.64, "PBE0-D3(BJ)": -0.23, "r²SCAN-D4": 0.38, "B2GP-PLYP-D3(BJ)": -0.35, "CCSD(T)": -0.52}, "agreement": "They disagree on its sign, and span 1.02 eV (159% of ωB97M-V's).", "of_which_eV": {"zero-point": -0.1, "spin–orbit": -0.11}, "dissociation_energy_of_PtO3⁻_into_these_in_ωB97M-V_eV": 2.63}, {"dissociative attachment": "e⁻ + PtO3 → PtO2 + O⁻", "eV": {"ωB97M-V": 0.87, "PBE0-D3(BJ)": 1.29, "r²SCAN-D4": 1.62, "B2GP-PLYP-D3(BJ)": 0.69, "CCSD(T)": 0.64}, "agreement": "They agree on its sign, and span 0.98 eV (113% of ωB97M-V's).", "of_which_eV": {"zero-point": -0.09, "spin–orbit": 0.0}, "dissociation_energy_of_PtO3⁻_into_these_in_ωB97M-V_eV": 4.14}, {"ion pair": "e⁻ + PtO3 → PtO2⁺ + O⁻ + e⁻", "eV": {"ωB97M-V": 12.18, "PBE0-D3(BJ)": 12.62, "r²SCAN-D4": 13.11, "B2GP-PLYP-D3(BJ)": 13.72, "CCSD(T)": 12.71}, "agreement": "They agree on its sign, and span 1.54 eV (13% of ωB97M-V's).", "of_which_eV": {"zero-point": -0.11, "spin–orbit": 0.11}}]}], "notes": ["In ωB97M-V the lowest dissociative ionisation here is e⁻ + PtO3 → PtO2⁺ + O + 2 e⁻, at 13.65 eV. It's the lowest in the other methods too.", "In ωB97M-V the lowest dissociative attachment here is e⁻ + PtO3 → PtO2⁻ + O, at -0.64 eV. It's the lowest in the other methods too."]}, "structures": [{"species": "PtO3", "spin": "triplet", "⟨S²⟩_in_ωB97M-V": 2.02, "spins_relaxed": ["singlet", "triplet", "quintet"], "electronic_energies_of_other_low_spins_over_this_one_eV": {"singlet": {"ωB97M-V": 0.36, "PBE0-D3(BJ)": 0.38, "r²SCAN-D4": 0.33, "B2GP-PLYP-D3(BJ)": 1.01, "note": "This is a mixture of spins (⟨S²⟩ is 1.02 in ωB97M-V), so the pure singlet's gap may differ much. It's probably about twice as large."}}, "starts_relaxed": {"by the learned potential": 54, "by DFT": 15}, "in_ωB97X-D3(BJ)": {"parts": [{"part": "Pt", "count": 1, "Hirshfeld_charge_e": 0.77, "Hirshfeld_spin": 0.58}, {"part": "O", "count": 3, "distances_Å": {"Pt–O": 1.72}, "Hirshfeld_charge_e": -0.26, "Hirshfeld_spin": 0.47}], "angles_degrees": {"O–Pt–O": [120]}, "zero_point_energy_eV": 0.218, "harmonic_wavenumbers_cm⁻¹": "265 273 275 869 870 971", "atoms_Å": "Pt 0.000 0.000 0.000; O -1.098 0.754 -1.088; O 0.197 0.620 1.592; O 0.902 -1.375 -0.503"}}, {"species": "PtO3⁺", "spin": "doublet", "⟨S²⟩_in_ωB97M-V": 1.51, "spins_relaxed": ["doublet", "quartet"], "starts_relaxed": {"by the learned potential": 36, "by DFT": 15}, "in_ωB97X-D3(BJ)": {"parts": [{"part": "Pt", "count": 1, "Hirshfeld_charge_e": 1.02, "Hirshfeld_spin": 0.17}, {"part": "O", "count": 1, "distances_Å": {"Pt–O": 1.711}, "Hirshfeld_charge_e": -0.01, "Hirshfeld_spin": -0.8}, {"part": "O", "count": 2, "distances_Å": {"Pt–O": 1.735}, "Hirshfeld_charge_e": -0.01, "Hirshfeld_spin": 0.81}], "angles_degrees": {"O–Pt–O": [113, 123, 124]}, "zero_point_energy_eV": 0.19, "harmonic_wavenumbers_cm⁻¹": "211 227 263 719 800 849", "atoms_Å": "Pt 0.000 0.000 0.000; O -1.109 0.754 -1.063; O 0.303 0.550 1.617; O 0.938 -1.394 -0.432"}}, {"species": "PtO3⁻", "spin": "doublet", "⟨S²⟩_in_ωB97M-V": 0.76, "spins_relaxed": ["doublet", "quartet"], "starts_relaxed": {"by the learned potential": 40, "by DFT": 14}, "in_ωB97X-D3(BJ)": {"parts": [{"part": "Pt", "count": 1, "Hirshfeld_charge_e": 0.47, "Hirshfeld_spin": 0.39}, {"part": "O", "count": 2, "distances_Å": {"Pt–O": 1.766}, "Hirshfeld_charge_e": -0.52, "Hirshfeld_spin": 0.06}, {"part": "O", "count": 1, "distances_Å": {"Pt–O": 1.747}, "Hirshfeld_charge_e": -0.42, "Hirshfeld_spin": 0.5}], "angles_degrees": {"O–Pt–O": [112, 124]}, "zero_point_energy_eV": 0.191, "harmonic_wavenumbers_cm⁻¹": "32 240 284 761 857 899", "atoms_Å": "Pt 0.000 0.000 0.000; O -1.079 0.719 -1.199; O 0.199 0.608 1.626; O 0.861 -1.411 -0.627"}}], "notes_on_the_results": {"doubts": ["ωB97M-V is 0.60 eV from CCSD(T) for e⁻ + PtO3 → PtO2 + O⁺ + 2 e⁻ (and over 0.35 eV for 2 more thresholds), so the main value is unsure.", "CCSD(T) is unsure, since its triples move it by 0.91 eV for e⁻ + PtO3 → PtO2⁺ + O + 2 e⁻ (and over 0.6 eV for 1 more threshold).", "The double hybrid lies 0.93 eV outside the other functionals' range for the vertical ionisation energy (and over 0.6 eV for the adiabatic ionisation energy and 1 threshold). Either side may be wrong, as where one determinant describes a species badly.", "In ωB97M-V, PtO3⁺ is a mixture of spins (⟨S²⟩ is 1.51, against 0.75 for a pure doublet), and no energy is corrected for that.", "In ωB97M-V, PtO2⁺ is a mixture of spins (⟨S²⟩ is 1.85, against 0.75 for a pure doublet), and no energy is corrected for that.", "In ωB97M-V, PtO3⁺ at the neutral's structure is a mixture of spins (⟨S²⟩ is 1.53, against 0.75 for a pure doublet), and no energy is corrected for that."]}, "run_times": ["search over shapes, conformers and spins, with the learned potential OrbMol-v2, 2 runs (3 to 4 atoms): 16 to 24 s each on 4 vCPUs (AMD EPYC).", "ωB97X-D3(BJ) relaxations of a neutral species, with its vibrations, and its single points in four functionals and with spin–orbit coupling, and its ions at that structure, its Hartree–Fock orbitals and its dipole in small fields, in PySCF, 3 runs (1 to 4 atoms): 36 to 1,141 s each on 4 vCPUs (AMD EPYC).", "CCSD(T) in a quadruple-zeta basis, in PySCF, 6 runs (4 atoms): 306 to 567 s each on 16 vCPUs (AMD EPYC, Intel Xeon).", "search over the ions' shapes, conformers and spins, with the learned potential OrbMol-v2, 2 runs (3 to 4 atoms): 23 to 34 s each on 4 vCPUs (AMD EPYC).", "ωB97X-D3(BJ) relaxations of a cation, with its vibrations, and its single points in four functionals and with spin–orbit coupling, in PySCF, 3 runs (1 to 4 atoms): 7 to 451 s each on 4 vCPUs (AMD EPYC).", "ωB97X-D3(BJ) relaxations of an anion, with its vibrations, and its single points in four functionals and with spin–orbit coupling, in PySCF, 3 runs (1 to 4 atoms): 10 to 1,343 s each on 4 vCPUs (AMD EPYC).", "CCSD(T) in a quadruple-zeta basis, in PySCF, 6 runs (3 atoms): 71 to 324 s each on 8 vCPUs (AMD EPYC).", "CCSD(T) in a quadruple-zeta basis, in PySCF, 3 runs (1 atoms): 5 to 10 s each on 4 vCPUs (AMD EPYC)."]}